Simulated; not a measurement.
{"series": "XPS shifts: single H atoms in oxygen vacancies in amorphous In–Zn oxide (In:Zn = 5:1)", "what_changes": "the site", "about": "These values are gathered from the members' own records, and the series may have further members that aren't given here. A pair of members is compared in the methods that have both. The methods disagree on it if two put it in opposite orders, each by more than any stated margin, and it's otherwise too close to tell if one is within that margin. Signs are counted likewise. A percentage is null where the mean size is within the margin. Agreement between methods doesn't show that they're right.", "quantities": [{"quantity": "the change from the perfect film in the mean initial-state shift of the O within 4 Å of the defect at charge −1 (with two electrons trapped on metals), in eV", "methods_and_checks": ["Plane-wave PAW DFT in VASP 6.6.1, with the potentials In_d, Ga_d_GW, Zn, O and H, at 450 eV, in a periodic amorphous cell of about 72 metal atoms, made self-consistent at the one k-point (¼, ¼, ¼). Each run begins with a rough one in PBEsol, which in a charged cell gives a BRMIX warning, as it starts from neutral atoms. Every run is a single point at a structure that r²SCAN relaxed in our DFT code, in a cell that a learned potential had quenched. A defect's structure is a minimum from a search about one site. It needn't be the lowest there, nor its charge the stable one. The cell has one defect for about 100 O, and a uniform background cancels any charge. Its O are matched to the perfect film's by the least movement, which also names any vacant site, and a distance from the defect is from the nearest of that site and its H. r²SCAN and LAK are meta-GGAs, and HSE06 is a screened hybrid. A shift is a core electron's binding energy, as XPS sees it, less its element's mean in the perfect cell. An initial-state shift has no hole, and is that of the depth of r²SCAN's 1s level, for the metals too. A shift with the hole comes from the cost in total energy of taking an electron from one atom's O 1s, In 3d, Ga 2p or Zn 2p shell and out of the cell, while the valence electrons relax, without spin, and the atoms and the other core electrons are held. That cost less the 1s level's depth is set against its mean over eight O, or two atoms of that metal, drawn at random from the perfect cell, and the difference is added to the initial-state shift. A defect's cell is aligned with the perfect one on the levels of the half of the atoms that lie furthest from the defect. The atoms described are any hydroxyl's O, the nearest metal to any H on metal and, where electrons are trapped, the nearby metal or pair of metals whose spheres gain most s electrons in r²SCAN. Beside an H, those must also match the metals that hold the electrons in our DFT code. If that leaves no O or no metal, the most changed one is added, which is that within 4 Å whose 1s level the defect moves most, up or down. In, Ga and Zn count as bonded to O within 2.65, 2.35 and 2.5 Å, and to H within 2.45, 2.2 and 2.25, and H to O within 1.3. An initial-state shift can have the wrong sign beside a defect: in our first 450 or so defects, r²SCAN's hole added 0.4 to 1.0 eV at a hydroxyl, and took 0.3 to 1.0 eV from a metal with trapped electrons, 0.2 ± 0.1 from a hydride's metal and 0.1 ± 0.2 from an O beside a vacancy. Beside a charged defect that was alone, with no free carriers, the shifts would be roughly 0.2 eV higher for each positive charge and lower for each negative one, which can be 100% of them, and that isn't added. The few drawn atoms leave the zero of the shifts with a hole unsure by about 0.04 eV, or 8% of a shift of 0.5 eV. In five defects' cells, a cutoff of 600 eV or four k-points moved r²SCAN's shifts by at most 0.01 eV, or 2% of their mean size. Between gases, such shifts were within about 5% of those of PySCF with all electrons, though each metal had only two or three gases. No larger cell was tried, and no second code has repeated a film. Against hydroxyls' measured O 1s shifts in eight crystalline hydroxides and oxyhydroxides, r²SCAN's were 14% (0.16 eV) off on average, mostly too small, which passes our bar of 25%. LAK's and HSE06's were 12% off. In amorphous InGaZnO₄, ZnGa₂O₄ and ZnAl₂O₄, seven separations of O 1s from a metal's line, less the same in that metal's own oxide, were 92% (0.23 eV) off in r²SCAN, which misses that bar, though the sources themselves scatter by 0.1 to 0.3 eV. The shifts of metal–metal bonds in GaSe and InSe had the right sign and were 33% too small, but are too few for a test. No shift at a vacancy or a hydride was checked."], "members": [{"member": "cell 1, site 137", "note": "Its form is shallow in r²SCAN, and may ionise in a larger cell. Its form lies over another that a wider search found at its site. Its form is of a sort that in HSE06 is almost never as stable as charge +1, except in Ga-rich films with no In. Its form relaxes to another structure in HSE06.", "r²SCAN": -0.07}, {"member": "cell 2, site 136", "note": "Its form is shallow in r²SCAN, and may ionise in a larger cell. Its form is of a sort that in HSE06 is almost never as stable as charge +1, except in Ga-rich films with no In."}, {"member": "cell 2, site 81", "note": "Its form is of a sort that in HSE06 is almost never as stable as charge +1, except in Ga-rich films with no In.", "r²SCAN": -0.04}, {"member": "cell 3, site 108", "note": "Its form is shallow in r²SCAN, and may ionise in a larger cell. Its form is of a sort that in HSE06 is almost never as stable as charge +1, except in Ga-rich films with no In.", "r²SCAN": -0.04}, {"member": "cell 4, site 96", "note": "Its form is shallow in r²SCAN, and may ionise in a larger cell. Its form is of a sort that in HSE06 is almost never as stable as charge +1, except in Ga-rich films with no In.", "r²SCAN": -0.01}, {"member": "cell 5, site 113", "note": "Its form is shallow in r²SCAN, and may ionise in a larger cell. Its form is of a sort that in HSE06 is almost never as stable as charge +1, except in Ga-rich films with no In.", "r²SCAN": -0.14}, {"member": "cell 5, site 156", "note": "Its form is shallow in r²SCAN, and may ionise in a larger cell. Its form is of a sort that in HSE06 is almost never as stable as charge +1, except in Ga-rich films with no In."}, {"member": "cell 6, site 100", "note": "Its form is shallow in r²SCAN, and may ionise in a larger cell. Its form is of a sort that in HSE06 is almost never as stable as charge +1, except in Ga-rich films with no In.", "r²SCAN": -0.02}, {"member": "cell 6, site 133", "note": "Its form is shallow in r²SCAN, and may ionise in a larger cell. Its form lies over another that a wider search found at its site. Its form is of a sort that in HSE06 is almost never as stable as charge +1, except in Ga-rich films with no In. Its form relaxes to another structure in HSE06.", "r²SCAN": 0.07}, {"member": "cell 6, site 158", "note": "Its form is shallow in r²SCAN, and may ionise in a larger cell. Its form is of a sort that in HSE06 is almost never as stable as charge +1, except in Ga-rich films with no In."}, {"member": "cell 7, site 101", "note": "Its form is shallow in r²SCAN, and may ionise in a larger cell. Its form lies over another that a wider search found at its site. Its form is of a sort that in HSE06 is almost never as stable as charge +1, except in Ga-rich films with no In. Its form relaxes to another structure in HSE06."}, {"note": "Its form is of a sort that in HSE06 is almost never as stable as charge +1, except in Ga-rich films with no In. Its form relaxes to another structure in HSE06.", "r²SCAN": 0.0}, {"member": "cell 7, site 89", "note": "Its form is of a sort that in HSE06 is almost never as stable as charge +1, except in Ga-rich films with no In.", "r²SCAN": -0.03}]}, {"quantity": "the change from the perfect film in the number of the cell's O with an initial-state shift of over +0.8 eV at charge −1 (with two electrons trapped on metals)", "methods_and_checks": ["Plane-wave PAW DFT in VASP 6.6.1, with the potentials In_d, Ga_d_GW, Zn, O and H, at 450 eV, in a periodic amorphous cell of about 72 metal atoms, made self-consistent at the one k-point (¼, ¼, ¼). Each run begins with a rough one in PBEsol, which in a charged cell gives a BRMIX warning, as it starts from neutral atoms. Every run is a single point at a structure that r²SCAN relaxed in our DFT code, in a cell that a learned potential had quenched. A defect's structure is a minimum from a search about one site. It needn't be the lowest there, nor its charge the stable one. The cell has one defect for about 100 O, and a uniform background cancels any charge. Its O are matched to the perfect film's by the least movement, which also names any vacant site, and a distance from the defect is from the nearest of that site and its H. r²SCAN and LAK are meta-GGAs, and HSE06 is a screened hybrid. A shift is a core electron's binding energy, as XPS sees it, less its element's mean in the perfect cell. An initial-state shift has no hole, and is that of the depth of r²SCAN's 1s level, for the metals too. A shift with the hole comes from the cost in total energy of taking an electron from one atom's O 1s, In 3d, Ga 2p or Zn 2p shell and out of the cell, while the valence electrons relax, without spin, and the atoms and the other core electrons are held. That cost less the 1s level's depth is set against its mean over eight O, or two atoms of that metal, drawn at random from the perfect cell, and the difference is added to the initial-state shift. A defect's cell is aligned with the perfect one on the levels of the half of the atoms that lie furthest from the defect. The atoms described are any hydroxyl's O, the nearest metal to any H on metal and, where electrons are trapped, the nearby metal or pair of metals whose spheres gain most s electrons in r²SCAN. Beside an H, those must also match the metals that hold the electrons in our DFT code. If that leaves no O or no metal, the most changed one is added, which is that within 4 Å whose 1s level the defect moves most, up or down. In, Ga and Zn count as bonded to O within 2.65, 2.35 and 2.5 Å, and to H within 2.45, 2.2 and 2.25, and H to O within 1.3. An initial-state shift can have the wrong sign beside a defect: in our first 450 or so defects, r²SCAN's hole added 0.4 to 1.0 eV at a hydroxyl, and took 0.3 to 1.0 eV from a metal with trapped electrons, 0.2 ± 0.1 from a hydride's metal and 0.1 ± 0.2 from an O beside a vacancy. Beside a charged defect that was alone, with no free carriers, the shifts would be roughly 0.2 eV higher for each positive charge and lower for each negative one, which can be 100% of them, and that isn't added. The few drawn atoms leave the zero of the shifts with a hole unsure by about 0.04 eV, or 8% of a shift of 0.5 eV. In five defects' cells, a cutoff of 600 eV or four k-points moved r²SCAN's shifts by at most 0.01 eV, or 2% of their mean size. Between gases, such shifts were within about 5% of those of PySCF with all electrons, though each metal had only two or three gases. No larger cell was tried, and no second code has repeated a film. Against hydroxyls' measured O 1s shifts in eight crystalline hydroxides and oxyhydroxides, r²SCAN's were 14% (0.16 eV) off on average, mostly too small, which passes our bar of 25%. LAK's and HSE06's were 12% off. In amorphous InGaZnO₄, ZnGa₂O₄ and ZnAl₂O₄, seven separations of O 1s from a metal's line, less the same in that metal's own oxide, were 92% (0.23 eV) off in r²SCAN, which misses that bar, though the sources themselves scatter by 0.1 to 0.3 eV. The shifts of metal–metal bonds in GaSe and InSe had the right sign and were 33% too small, but are too few for a test. No shift at a vacancy or a hydride was checked."], "members": [{"member": "cell 1, site 137", "note": "Its form is shallow in r²SCAN, and may ionise in a larger cell. Its form lies over another that a wider search found at its site. Its form is of a sort that in HSE06 is almost never as stable as charge +1, except in Ga-rich films with no In. Its form relaxes to another structure in HSE06.", "r²SCAN": 0.0}, {"member": "cell 2, site 136", "note": "Its form is shallow in r²SCAN, and may ionise in a larger cell. Its form is of a sort that in HSE06 is almost never as stable as charge +1, except in Ga-rich films with no In.", "r²SCAN": 0.0}, {"member": "cell 2, site 81", "note": "Its form is of a sort that in HSE06 is almost never as stable as charge +1, except in Ga-rich films with no In.", "r²SCAN": 0.0}, {"member": "cell 3, site 108", "note": "Its form is shallow in r²SCAN, and may ionise in a larger cell. Its form is of a sort that in HSE06 is almost never as stable as charge +1, except in Ga-rich films with no In.", "r²SCAN": 0.0}, {"member": "cell 4, site 96", "note": "Its form is shallow in r²SCAN, and may ionise in a larger cell. Its form is of a sort that in HSE06 is almost never as stable as charge +1, except in Ga-rich films with no In.", "r²SCAN": 0.0}, {"member": "cell 5, site 113", "note": "Its form is shallow in r²SCAN, and may ionise in a larger cell. Its form is of a sort that in HSE06 is almost never as stable as charge +1, except in Ga-rich films with no In.", "r²SCAN": 1.0}, {"member": "cell 5, site 156", "note": "Its form is shallow in r²SCAN, and may ionise in a larger cell. Its form is of a sort that in HSE06 is almost never as stable as charge +1, except in Ga-rich films with no In.", "r²SCAN": 0.0}, {"member": "cell 6, site 100", "note": "Its form is shallow in r²SCAN, and may ionise in a larger cell. Its form is of a sort that in HSE06 is almost never as stable as charge +1, except in Ga-rich films with no In.", "r²SCAN": 0.0}, {"member": "cell 6, site 133", "note": "Its form is shallow in r²SCAN, and may ionise in a larger cell. Its form lies over another that a wider search found at its site. Its form is of a sort that in HSE06 is almost never as stable as charge +1, except in Ga-rich films with no In. Its form relaxes to another structure in HSE06.", "r²SCAN": 0.0}, {"member": "cell 6, site 158", "note": "Its form is shallow in r²SCAN, and may ionise in a larger cell. Its form is of a sort that in HSE06 is almost never as stable as charge +1, except in Ga-rich films with no In.", "r²SCAN": 0.0}, {"member": "cell 7, site 101", "note": "Its form is shallow in r²SCAN, and may ionise in a larger cell. Its form lies over another that a wider search found at its site. Its form is of a sort that in HSE06 is almost never as stable as charge +1, except in Ga-rich films with no In. Its form relaxes to another structure in HSE06.", "r²SCAN": 0.0}, {"note": "Its form is of a sort that in HSE06 is almost never as stable as charge +1, except in Ga-rich films with no In. Its form relaxes to another structure in HSE06.", "r²SCAN": 0.0}, {"member": "cell 7, site 89", "note": "Its form is of a sort that in HSE06 is almost never as stable as charge +1, except in Ga-rich films with no In.", "r²SCAN": 0.0}]}, {"quantity": "the change from the perfect film in the mean initial-state shift of the O within 4 Å of the defect at charge +1, in eV", "methods_and_checks": ["Plane-wave PAW DFT in VASP 6.6.1, with the potentials In_d, Ga_d_GW, Zn, O and H, at 450 eV, in a periodic amorphous cell of about 72 metal atoms, made self-consistent at the one k-point (¼, ¼, ¼). Each run begins with a rough one in PBEsol, which in a charged cell gives a BRMIX warning, as it starts from neutral atoms. Every run is a single point at a structure that r²SCAN relaxed in our DFT code, in a cell that a learned potential had quenched. A defect's structure is a minimum from a search about one site. It needn't be the lowest there, nor its charge the stable one. The cell has one defect for about 100 O, and a uniform background cancels any charge. Its O are matched to the perfect film's by the least movement, which also names any vacant site, and a distance from the defect is from the nearest of that site and its H. r²SCAN and LAK are meta-GGAs, and HSE06 is a screened hybrid. A shift is a core electron's binding energy, as XPS sees it, less its element's mean in the perfect cell. An initial-state shift has no hole, and is that of the depth of r²SCAN's 1s level, for the metals too. A shift with the hole comes from the cost in total energy of taking an electron from one atom's O 1s, In 3d, Ga 2p or Zn 2p shell and out of the cell, while the valence electrons relax, without spin, and the atoms and the other core electrons are held. That cost less the 1s level's depth is set against its mean over eight O, or two atoms of that metal, drawn at random from the perfect cell, and the difference is added to the initial-state shift. A defect's cell is aligned with the perfect one on the levels of the half of the atoms that lie furthest from the defect. The atoms described are any hydroxyl's O, the nearest metal to any H on metal and, where electrons are trapped, the nearby metal or pair of metals whose spheres gain most s electrons in r²SCAN. Beside an H, those must also match the metals that hold the electrons in our DFT code. If that leaves no O or no metal, the most changed one is added, which is that within 4 Å whose 1s level the defect moves most, up or down. In, Ga and Zn count as bonded to O within 2.65, 2.35 and 2.5 Å, and to H within 2.45, 2.2 and 2.25, and H to O within 1.3. An initial-state shift can have the wrong sign beside a defect: in our first 450 or so defects, r²SCAN's hole added 0.4 to 1.0 eV at a hydroxyl, and took 0.3 to 1.0 eV from a metal with trapped electrons, 0.2 ± 0.1 from a hydride's metal and 0.1 ± 0.2 from an O beside a vacancy. Beside a charged defect that was alone, with no free carriers, the shifts would be roughly 0.2 eV higher for each positive charge and lower for each negative one, which can be 100% of them, and that isn't added. The few drawn atoms leave the zero of the shifts with a hole unsure by about 0.04 eV, or 8% of a shift of 0.5 eV. In five defects' cells, a cutoff of 600 eV or four k-points moved r²SCAN's shifts by at most 0.01 eV, or 2% of their mean size. Between gases, such shifts were within about 5% of those of PySCF with all electrons, though each metal had only two or three gases. No larger cell was tried, and no second code has repeated a film. Against hydroxyls' measured O 1s shifts in eight crystalline hydroxides and oxyhydroxides, r²SCAN's were 14% (0.16 eV) off on average, mostly too small, which passes our bar of 25%. LAK's and HSE06's were 12% off. In amorphous InGaZnO₄, ZnGa₂O₄ and ZnAl₂O₄, seven separations of O 1s from a metal's line, less the same in that metal's own oxide, were 92% (0.23 eV) off in r²SCAN, which misses that bar, though the sources themselves scatter by 0.1 to 0.3 eV. The shifts of metal–metal bonds in GaSe and InSe had the right sign and were 33% too small, but are too few for a test. No shift at a vacancy or a hydride was checked."], "members": [{"member": "cell 1, site 137", "r²SCAN": 0.11}, {"member": "cell 1, site 140"}, {"member": "cell 1, site 151"}, {"member": "cell 2, site 136", "r²SCAN": 0.03}, {"member": "cell 2, site 81", "r²SCAN": 0.05}, {"member": "cell 2, site 88", "r²SCAN": 0.16}, {"member": "cell 3, site 108", "r²SCAN": 0.14}, {"member": "cell 3, site 139", "r²SCAN": 0.0}, {"member": "cell 3, site 164", "r²SCAN": 0.1}, {"member": "cell 4, site 123", "note": "Its form leaves a lasting rearrangement of the film.", "r²SCAN": 0.05}, {"member": "cell 4, site 76"}, {"member": "cell 4, site 96", "r²SCAN": 0.14}, {"member": "cell 5, site 113", "r²SCAN": 0.2}, {"member": "cell 5, site 143", "r²SCAN": 0.13}, {"member": "cell 5, site 156", "r²SCAN": 0.15}, {"member": "cell 6, site 100", "note": "Its form leaves a lasting rearrangement of the film.", "r²SCAN": 0.01}, {"member": "cell 6, site 133", "note": "Its form leaves a lasting rearrangement of the film.", "r²SCAN": 0.1}, {"member": "cell 6, site 158", "r²SCAN": 0.07}, {"member": "cell 7, site 101", "note": "Its form lies over another that a wider search found at its site."}, {"member": "cell 7, site 123", "r²SCAN": 0.16}, {"member": "cell 7, site 89", "r²SCAN": 0.09}]}, {"quantity": "the change from the perfect film in the number of the cell's O with an initial-state shift of over +0.8 eV at charge +1", "methods_and_checks": ["Plane-wave PAW DFT in VASP 6.6.1, with the potentials In_d, Ga_d_GW, Zn, O and H, at 450 eV, in a periodic amorphous cell of about 72 metal atoms, made self-consistent at the one k-point (¼, ¼, ¼). Each run begins with a rough one in PBEsol, which in a charged cell gives a BRMIX warning, as it starts from neutral atoms. Every run is a single point at a structure that r²SCAN relaxed in our DFT code, in a cell that a learned potential had quenched. A defect's structure is a minimum from a search about one site. It needn't be the lowest there, nor its charge the stable one. The cell has one defect for about 100 O, and a uniform background cancels any charge. Its O are matched to the perfect film's by the least movement, which also names any vacant site, and a distance from the defect is from the nearest of that site and its H. r²SCAN and LAK are meta-GGAs, and HSE06 is a screened hybrid. A shift is a core electron's binding energy, as XPS sees it, less its element's mean in the perfect cell. An initial-state shift has no hole, and is that of the depth of r²SCAN's 1s level, for the metals too. A shift with the hole comes from the cost in total energy of taking an electron from one atom's O 1s, In 3d, Ga 2p or Zn 2p shell and out of the cell, while the valence electrons relax, without spin, and the atoms and the other core electrons are held. That cost less the 1s level's depth is set against its mean over eight O, or two atoms of that metal, drawn at random from the perfect cell, and the difference is added to the initial-state shift. A defect's cell is aligned with the perfect one on the levels of the half of the atoms that lie furthest from the defect. The atoms described are any hydroxyl's O, the nearest metal to any H on metal and, where electrons are trapped, the nearby metal or pair of metals whose spheres gain most s electrons in r²SCAN. Beside an H, those must also match the metals that hold the electrons in our DFT code. If that leaves no O or no metal, the most changed one is added, which is that within 4 Å whose 1s level the defect moves most, up or down. In, Ga and Zn count as bonded to O within 2.65, 2.35 and 2.5 Å, and to H within 2.45, 2.2 and 2.25, and H to O within 1.3. An initial-state shift can have the wrong sign beside a defect: in our first 450 or so defects, r²SCAN's hole added 0.4 to 1.0 eV at a hydroxyl, and took 0.3 to 1.0 eV from a metal with trapped electrons, 0.2 ± 0.1 from a hydride's metal and 0.1 ± 0.2 from an O beside a vacancy. Beside a charged defect that was alone, with no free carriers, the shifts would be roughly 0.2 eV higher for each positive charge and lower for each negative one, which can be 100% of them, and that isn't added. The few drawn atoms leave the zero of the shifts with a hole unsure by about 0.04 eV, or 8% of a shift of 0.5 eV. In five defects' cells, a cutoff of 600 eV or four k-points moved r²SCAN's shifts by at most 0.01 eV, or 2% of their mean size. Between gases, such shifts were within about 5% of those of PySCF with all electrons, though each metal had only two or three gases. No larger cell was tried, and no second code has repeated a film. Against hydroxyls' measured O 1s shifts in eight crystalline hydroxides and oxyhydroxides, r²SCAN's were 14% (0.16 eV) off on average, mostly too small, which passes our bar of 25%. LAK's and HSE06's were 12% off. In amorphous InGaZnO₄, ZnGa₂O₄ and ZnAl₂O₄, seven separations of O 1s from a metal's line, less the same in that metal's own oxide, were 92% (0.23 eV) off in r²SCAN, which misses that bar, though the sources themselves scatter by 0.1 to 0.3 eV. The shifts of metal–metal bonds in GaSe and InSe had the right sign and were 33% too small, but are too few for a test. No shift at a vacancy or a hydride was checked."], "members": [{"member": "cell 1, site 137", "r²SCAN": 0.0}, {"member": "cell 1, site 140", "r²SCAN": 1.0}, {"member": "cell 1, site 151", "r²SCAN": 0.0}, {"member": "cell 2, site 136", "r²SCAN": 0.0}, {"member": "cell 2, site 81", "r²SCAN": 0.0}, {"member": "cell 2, site 88", "r²SCAN": 0.0}, {"member": "cell 3, site 108", "r²SCAN": 0.0}, {"member": "cell 3, site 139", "r²SCAN": 0.0}, {"member": "cell 3, site 164", "r²SCAN": 0.0}, {"member": "cell 4, site 123", "note": "Its form leaves a lasting rearrangement of the film.", "r²SCAN": -1.0}, {"member": "cell 4, site 76", "r²SCAN": 0.0}, {"member": "cell 4, site 96", "r²SCAN": 0.0}, {"member": "cell 5, site 113", "r²SCAN": 1.0}, {"member": "cell 5, site 143", "r²SCAN": 0.0}, {"member": "cell 5, site 156", "r²SCAN": 0.0}, {"member": "cell 6, site 100", "note": "Its form leaves a lasting rearrangement of the film.", "r²SCAN": 0.0}, {"member": "cell 6, site 133", "note": "Its form leaves a lasting rearrangement of the film.", "r²SCAN": 0.0}, {"member": "cell 6, site 158", "r²SCAN": 0.0}, {"member": "cell 7, site 101", "note": "Its form lies over another that a wider search found at its site.", "r²SCAN": 0.0}, {"member": "cell 7, site 123", "r²SCAN": 1.0}, {"member": "cell 7, site 89", "r²SCAN": 0.0}]}, {"quantity": "the In 3d shift of the nearest metal to an H on metal at charge +1, with the hole, in eV", "methods_and_checks": ["Plane-wave PAW DFT in VASP 6.6.1, with the potentials In_d, Ga_d_GW, Zn, O and H, at 450 eV, in a periodic amorphous cell of about 72 metal atoms, made self-consistent at the one k-point (¼, ¼, ¼). Each run begins with a rough one in PBEsol, which in a charged cell gives a BRMIX warning, as it starts from neutral atoms. Every run is a single point at a structure that r²SCAN relaxed in our DFT code, in a cell that a learned potential had quenched. A defect's structure is a minimum from a search about one site. It needn't be the lowest there, nor its charge the stable one. The cell has one defect for about 100 O, and a uniform background cancels any charge. Its O are matched to the perfect film's by the least movement, which also names any vacant site, and a distance from the defect is from the nearest of that site and its H. r²SCAN and LAK are meta-GGAs, and HSE06 is a screened hybrid. A shift is a core electron's binding energy, as XPS sees it, less its element's mean in the perfect cell. An initial-state shift has no hole, and is that of the depth of r²SCAN's 1s level, for the metals too. A shift with the hole comes from the cost in total energy of taking an electron from one atom's O 1s, In 3d, Ga 2p or Zn 2p shell and out of the cell, while the valence electrons relax, without spin, and the atoms and the other core electrons are held. That cost less the 1s level's depth is set against its mean over eight O, or two atoms of that metal, drawn at random from the perfect cell, and the difference is added to the initial-state shift. A defect's cell is aligned with the perfect one on the levels of the half of the atoms that lie furthest from the defect. The atoms described are any hydroxyl's O, the nearest metal to any H on metal and, where electrons are trapped, the nearby metal or pair of metals whose spheres gain most s electrons in r²SCAN. Beside an H, those must also match the metals that hold the electrons in our DFT code. If that leaves no O or no metal, the most changed one is added, which is that within 4 Å whose 1s level the defect moves most, up or down. In, Ga and Zn count as bonded to O within 2.65, 2.35 and 2.5 Å, and to H within 2.45, 2.2 and 2.25, and H to O within 1.3. An initial-state shift can have the wrong sign beside a defect: in our first 450 or so defects, r²SCAN's hole added 0.4 to 1.0 eV at a hydroxyl, and took 0.3 to 1.0 eV from a metal with trapped electrons, 0.2 ± 0.1 from a hydride's metal and 0.1 ± 0.2 from an O beside a vacancy. Beside a charged defect that was alone, with no free carriers, the shifts would be roughly 0.2 eV higher for each positive charge and lower for each negative one, which can be 100% of them, and that isn't added. The few drawn atoms leave the zero of the shifts with a hole unsure by about 0.04 eV, or 8% of a shift of 0.5 eV. In five defects' cells, a cutoff of 600 eV or four k-points moved r²SCAN's shifts by at most 0.01 eV, or 2% of their mean size. Between gases, such shifts were within about 5% of those of PySCF with all electrons, though each metal had only two or three gases. No larger cell was tried, and no second code has repeated a film. Against hydroxyls' measured O 1s shifts in eight crystalline hydroxides and oxyhydroxides, r²SCAN's were 14% (0.16 eV) off on average, mostly too small, which passes our bar of 25%. LAK's and HSE06's were 12% off. In amorphous InGaZnO₄, ZnGa₂O₄ and ZnAl₂O₄, seven separations of O 1s from a metal's line, less the same in that metal's own oxide, were 92% (0.23 eV) off in r²SCAN, which misses that bar, though the sources themselves scatter by 0.1 to 0.3 eV. The shifts of metal–metal bonds in GaSe and InSe had the right sign and were 33% too small, but are too few for a test. No shift at a vacancy or a hydride was checked."], "members": [{"member": "cell 1, site 137, In 15 (5 O and 1 H)", "r²SCAN": 0.36, "LAK": 0.36, "HSE06": 0.37}, {"member": "cell 1, site 140, In 29 (4 O and 1 H)", "r²SCAN": 0.43, "LAK": 0.41, "HSE06": 0.45}, {"member": "cell 2, site 136, In 49 (4 O and 1 H)", "r²SCAN": 0.44, "LAK": 0.43, "HSE06": 0.46}, {"member": "cell 2, site 81, In 57 (5 O and 1 H)", "r²SCAN": -0.24, "LAK": -0.28, "HSE06": -0.25}, {"member": "cell 3, site 108, In 58 (5 O and 1 H)", "r²SCAN": 0.4, "LAK": 0.42, "HSE06": 0.42}, {"member": "cell 3, site 139, In 47 (4 O and 1 H)", "LAK": 0.15, "HSE06": 0.2}, {"member": "cell 4, site 123, In 47 (5 O and 1 H)", "note": "Its form leaves a lasting rearrangement of the film.", "r²SCAN": -0.01, "LAK": -0.01, "HSE06": 0.0}, {"member": "cell 4, site 76, In 8 (4 O and 1 H)", "r²SCAN": 0.35, "LAK": 0.35, "HSE06": 0.37}, {"member": "cell 4, site 96, In 38 (3 O and 1 H)", "r²SCAN": 0.44, "LAK": 0.45, "HSE06": 0.48}, {"member": "cell 5, site 113, In 50 (4 O and 1 H)", "r²SCAN": 0.43, "LAK": 0.43, "HSE06": 0.47}, {"member": "cell 5, site 156, In 25 (4 O and 1 H)", "r²SCAN": 0.45, "LAK": 0.43, "HSE06": 0.47}, {"note": "Its form lies over another that a wider search found at its site."}, {"member": "cell 7, site 123, In 47 (4 O and 1 H)", "HSE06": 0.16}, {"member": "cell 7, site 89, In 4 (5 O and 1 H)", "r²SCAN": -0.1, "HSE06": -0.1}]}, {"quantity": "the In 3d shift of a metal with a share of the trapped electrons at charge −1 (with two electrons trapped on metals), with the hole, in eV", "methods_and_checks": ["Plane-wave PAW DFT in VASP 6.6.1, with the potentials In_d, Ga_d_GW, Zn, O and H, at 450 eV, in a periodic amorphous cell of about 72 metal atoms, made self-consistent at the one k-point (¼, ¼, ¼). Each run begins with a rough one in PBEsol, which in a charged cell gives a BRMIX warning, as it starts from neutral atoms. Every run is a single point at a structure that r²SCAN relaxed in our DFT code, in a cell that a learned potential had quenched. A defect's structure is a minimum from a search about one site. It needn't be the lowest there, nor its charge the stable one. The cell has one defect for about 100 O, and a uniform background cancels any charge. Its O are matched to the perfect film's by the least movement, which also names any vacant site, and a distance from the defect is from the nearest of that site and its H. r²SCAN and LAK are meta-GGAs, and HSE06 is a screened hybrid. A shift is a core electron's binding energy, as XPS sees it, less its element's mean in the perfect cell. An initial-state shift has no hole, and is that of the depth of r²SCAN's 1s level, for the metals too. A shift with the hole comes from the cost in total energy of taking an electron from one atom's O 1s, In 3d, Ga 2p or Zn 2p shell and out of the cell, while the valence electrons relax, without spin, and the atoms and the other core electrons are held. That cost less the 1s level's depth is set against its mean over eight O, or two atoms of that metal, drawn at random from the perfect cell, and the difference is added to the initial-state shift. A defect's cell is aligned with the perfect one on the levels of the half of the atoms that lie furthest from the defect. The atoms described are any hydroxyl's O, the nearest metal to any H on metal and, where electrons are trapped, the nearby metal or pair of metals whose spheres gain most s electrons in r²SCAN. Beside an H, those must also match the metals that hold the electrons in our DFT code. If that leaves no O or no metal, the most changed one is added, which is that within 4 Å whose 1s level the defect moves most, up or down. In, Ga and Zn count as bonded to O within 2.65, 2.35 and 2.5 Å, and to H within 2.45, 2.2 and 2.25, and H to O within 1.3. An initial-state shift can have the wrong sign beside a defect: in our first 450 or so defects, r²SCAN's hole added 0.4 to 1.0 eV at a hydroxyl, and took 0.3 to 1.0 eV from a metal with trapped electrons, 0.2 ± 0.1 from a hydride's metal and 0.1 ± 0.2 from an O beside a vacancy. Beside a charged defect that was alone, with no free carriers, the shifts would be roughly 0.2 eV higher for each positive charge and lower for each negative one, which can be 100% of them, and that isn't added. The few drawn atoms leave the zero of the shifts with a hole unsure by about 0.04 eV, or 8% of a shift of 0.5 eV. In five defects' cells, a cutoff of 600 eV or four k-points moved r²SCAN's shifts by at most 0.01 eV, or 2% of their mean size. Between gases, such shifts were within about 5% of those of PySCF with all electrons, though each metal had only two or three gases. No larger cell was tried, and no second code has repeated a film. Against hydroxyls' measured O 1s shifts in eight crystalline hydroxides and oxyhydroxides, r²SCAN's were 14% (0.16 eV) off on average, mostly too small, which passes our bar of 25%. LAK's and HSE06's were 12% off. In amorphous InGaZnO₄, ZnGa₂O₄ and ZnAl₂O₄, seven separations of O 1s from a metal's line, less the same in that metal's own oxide, were 92% (0.23 eV) off in r²SCAN, which misses that bar, though the sources themselves scatter by 0.1 to 0.3 eV. The shifts of metal–metal bonds in GaSe and InSe had the right sign and were 33% too small, but are too few for a test. No shift at a vacancy or a hydride was checked."], "members": [{"member": "cell 1, site 137, In 40 (4 O)", "note": "Its form is shallow in r²SCAN, and may ionise in a larger cell. Its form lies over another that a wider search found at its site. Its form is of a sort that in HSE06 is almost never as stable as charge +1, except in Ga-rich films with no In. Its form relaxes to another structure in HSE06.", "r²SCAN": -0.38, "LAK": -0.41, "HSE06": -0.47}, {"member": "cell 2, site 136, In 49 (4 O and 1 H)", "note": "Its form is shallow in r²SCAN, and may ionise in a larger cell. Its form is of a sort that in HSE06 is almost never as stable as charge +1, except in Ga-rich films with no In.", "r²SCAN": -0.2, "LAK": -0.24, "HSE06": -0.26}, {"member": "cell 2, site 136, In 59 (4 O)", "note": "Its form is shallow in r²SCAN, and may ionise in a larger cell. Its form is of a sort that in HSE06 is almost never as stable as charge +1, except in Ga-rich films with no In.", "r²SCAN": -0.69, "LAK": -0.77, "HSE06": -0.77}, {"member": "cell 2, site 81, In 30 (3 O)", "note": "Its form is of a sort that in HSE06 is almost never as stable as charge +1, except in Ga-rich films with no In.", "r²SCAN": 0.15, "LAK": 0.15, "HSE06": 0.15}, {"member": "cell 2, site 81, In 57 (4 O)", "note": "Its form is of a sort that in HSE06 is almost never as stable as charge +1, except in Ga-rich films with no In.", "r²SCAN": -0.22, "LAK": -0.26, "HSE06": -0.24}, {"member": "cell 3, site 108, In 39 (4 O)", "note": "Its form is shallow in r²SCAN, and may ionise in a larger cell. Its form is of a sort that in HSE06 is almost never as stable as charge +1, except in Ga-rich films with no In.", "r²SCAN": -0.03, "LAK": -0.09, "HSE06": -0.06}, {"member": "cell 3, site 108, In 45 (4 O)", "note": "Its form is shallow in r²SCAN, and may ionise in a larger cell. Its form is of a sort that in HSE06 is almost never as stable as charge +1, except in Ga-rich films with no In.", "r²SCAN": -0.49, "LAK": -0.51, "HSE06": -0.55}, {"member": "cell 4, site 96, In 11 (5 O)", "note": "Its form is shallow in r²SCAN, and may ionise in a larger cell. Its form is of a sort that in HSE06 is almost never as stable as charge +1, except in Ga-rich films with no In.", "r²SCAN": -0.44, "LAK": -0.5, "HSE06": -0.49}, {"member": "cell 4, site 96, In 50 (3 O)", "note": "Its form is shallow in r²SCAN, and may ionise in a larger cell. Its form is of a sort that in HSE06 is almost never as stable as charge +1, except in Ga-rich films with no In.", "r²SCAN": -0.29, "LAK": -0.27, "HSE06": -0.35}, {"member": "cell 5, site 113, In 1 (3 O)", "note": "Its form is shallow in r²SCAN, and may ionise in a larger cell. Its form is of a sort that in HSE06 is almost never as stable as charge +1, except in Ga-rich films with no In.", "r²SCAN": -0.25, "LAK": -0.28, "HSE06": -0.29}, {"member": "cell 5, site 156, In 25 (4 O)", "note": "Its form is shallow in r²SCAN, and may ionise in a larger cell. Its form is of a sort that in HSE06 is almost never as stable as charge +1, except in Ga-rich films with no In.", "r²SCAN": -0.5, "LAK": -0.54, "HSE06": -0.56}, {"member": "cell 5, site 156, In 55 (4 O)", "note": "Its form is shallow in r²SCAN, and may ionise in a larger cell. Its form is of a sort that in HSE06 is almost never as stable as charge +1, except in Ga-rich films with no In.", "r²SCAN": -0.45, "LAK": -0.5, "HSE06": -0.5}, {"member": "cell 6, site 100, In 8 (4 O)", "note": "Its form is shallow in r²SCAN, and may ionise in a larger cell. Its form is of a sort that in HSE06 is almost never as stable as charge +1, except in Ga-rich films with no In.", "r²SCAN": -0.57, "LAK": -0.58, "HSE06": -0.67}, {"member": "cell 6, site 133, In 49 (4 O)", "note": "Its form is shallow in r²SCAN, and may ionise in a larger cell. Its form lies over another that a wider search found at its site. Its form is of a sort that in HSE06 is almost never as stable as charge +1, except in Ga-rich films with no In. Its form relaxes to another structure in HSE06.", "r²SCAN": -0.37, "LAK": -0.34, "HSE06": -0.39}, {"member": "cell 6, site 158, In 15 (5 O)", "note": "Its form is shallow in r²SCAN, and may ionise in a larger cell. Its form is of a sort that in HSE06 is almost never as stable as charge +1, except in Ga-rich films with no In.", "r²SCAN": -0.34, "LAK": -0.34, "HSE06": -0.38}, {"note": "Its form is shallow in r²SCAN, and may ionise in a larger cell. Its form lies over another that a wider search found at its site. Its form is of a sort that in HSE06 is almost never as stable as charge +1, except in Ga-rich films with no In. Its form relaxes to another structure in HSE06.", "r²SCAN": -0.43, "LAK": -0.48, "HSE06": -0.47}, {"note": "Its form is shallow in r²SCAN, and may ionise in a larger cell. Its form lies over another that a wider search found at its site. Its form is of a sort that in HSE06 is almost never as stable as charge +1, except in Ga-rich films with no In. Its form relaxes to another structure in HSE06.", "r²SCAN": -0.41, "LAK": -0.45, "HSE06": -0.44}, {"note": "Its form is of a sort that in HSE06 is almost never as stable as charge +1, except in Ga-rich films with no In. Its form relaxes to another structure in HSE06.", "r²SCAN": 0.04, "LAK": 0.02, "HSE06": 0.03}, {"note": "Its form is of a sort that in HSE06 is almost never as stable as charge +1, except in Ga-rich films with no In. Its form relaxes to another structure in HSE06.", "r²SCAN": 0.09, "LAK": 0.09, "HSE06": 0.08}, {"member": "cell 7, site 89, In 30 (3 O)", "note": "Its form is of a sort that in HSE06 is almost never as stable as charge +1, except in Ga-rich films with no In.", "r²SCAN": -0.28, "LAK": -0.31, "HSE06": -0.29}, {"member": "cell 7, site 89, In 4 (4 O and 1 H)", "note": "Its form is of a sort that in HSE06 is almost never as stable as charge +1, except in Ga-rich films with no In.", "r²SCAN": -0.22, "LAK": -0.25, "HSE06": -0.23}], "agreement": {"margin": 0.05, "all methods": {"on_each_member's_sign": {"agree": 19, "disagree": 0, "too_close_to_tell": 2}, "on_each_pair's_order": {"agree": 170, "disagree": 0, "too_close_to_tell": 40}}, "LAK against r²SCAN": {"on_each_member's_sign": {"agree": 19, "disagree": 0, "too_close_to_tell": 2}, "on_each_pair's_order": {"agree": 174, "disagree": 0, "too_close_to_tell": 36}, "mean_difference": -0.0276, "mean_absolute_difference_as_percent_of_the_mean_size": 9.9, "mean_absolute_difference_in_changes_between_members_as_percent_of_their_mean_size": 12.5}, "HSE06 against r²SCAN": {"on_each_member's_sign": {"agree": 19, "disagree": 0, "too_close_to_tell": 2}, "on_each_pair's_order": {"agree": 178, "disagree": 0}, "mean_difference": -0.0414, "mean_absolute_difference_as_percent_of_the_mean_size": 12.7, "mean_absolute_difference_in_changes_between_members_as_percent_of_their_mean_size": 13.0}}}, {"quantity": "the In 3d shift of the nearest metal to an H on metal at charge −1 (with two electrons trapped on metals), with the hole, in eV", "methods_and_checks": ["Plane-wave PAW DFT in VASP 6.6.1, with the potentials In_d, Ga_d_GW, Zn, O and H, at 450 eV, in a periodic amorphous cell of about 72 metal atoms, made self-consistent at the one k-point (¼, ¼, ¼). Each run begins with a rough one in PBEsol, which in a charged cell gives a BRMIX warning, as it starts from neutral atoms. Every run is a single point at a structure that r²SCAN relaxed in our DFT code, in a cell that a learned potential had quenched. A defect's structure is a minimum from a search about one site. It needn't be the lowest there, nor its charge the stable one. The cell has one defect for about 100 O, and a uniform background cancels any charge. Its O are matched to the perfect film's by the least movement, which also names any vacant site, and a distance from the defect is from the nearest of that site and its H. r²SCAN and LAK are meta-GGAs, and HSE06 is a screened hybrid. A shift is a core electron's binding energy, as XPS sees it, less its element's mean in the perfect cell. An initial-state shift has no hole, and is that of the depth of r²SCAN's 1s level, for the metals too. A shift with the hole comes from the cost in total energy of taking an electron from one atom's O 1s, In 3d, Ga 2p or Zn 2p shell and out of the cell, while the valence electrons relax, without spin, and the atoms and the other core electrons are held. That cost less the 1s level's depth is set against its mean over eight O, or two atoms of that metal, drawn at random from the perfect cell, and the difference is added to the initial-state shift. A defect's cell is aligned with the perfect one on the levels of the half of the atoms that lie furthest from the defect. The atoms described are any hydroxyl's O, the nearest metal to any H on metal and, where electrons are trapped, the nearby metal or pair of metals whose spheres gain most s electrons in r²SCAN. Beside an H, those must also match the metals that hold the electrons in our DFT code. If that leaves no O or no metal, the most changed one is added, which is that within 4 Å whose 1s level the defect moves most, up or down. In, Ga and Zn count as bonded to O within 2.65, 2.35 and 2.5 Å, and to H within 2.45, 2.2 and 2.25, and H to O within 1.3. An initial-state shift can have the wrong sign beside a defect: in our first 450 or so defects, r²SCAN's hole added 0.4 to 1.0 eV at a hydroxyl, and took 0.3 to 1.0 eV from a metal with trapped electrons, 0.2 ± 0.1 from a hydride's metal and 0.1 ± 0.2 from an O beside a vacancy. Beside a charged defect that was alone, with no free carriers, the shifts would be roughly 0.2 eV higher for each positive charge and lower for each negative one, which can be 100% of them, and that isn't added. The few drawn atoms leave the zero of the shifts with a hole unsure by about 0.04 eV, or 8% of a shift of 0.5 eV. In five defects' cells, a cutoff of 600 eV or four k-points moved r²SCAN's shifts by at most 0.01 eV, or 2% of their mean size. Between gases, such shifts were within about 5% of those of PySCF with all electrons, though each metal had only two or three gases. No larger cell was tried, and no second code has repeated a film. Against hydroxyls' measured O 1s shifts in eight crystalline hydroxides and oxyhydroxides, r²SCAN's were 14% (0.16 eV) off on average, mostly too small, which passes our bar of 25%. LAK's and HSE06's were 12% off. In amorphous InGaZnO₄, ZnGa₂O₄ and ZnAl₂O₄, seven separations of O 1s from a metal's line, less the same in that metal's own oxide, were 92% (0.23 eV) off in r²SCAN, which misses that bar, though the sources themselves scatter by 0.1 to 0.3 eV. The shifts of metal–metal bonds in GaSe and InSe had the right sign and were 33% too small, but are too few for a test. No shift at a vacancy or a hydride was checked."], "members": [{"member": "cell 1, site 137, In 50 (5 O and 1 H)", "note": "Its form is shallow in r²SCAN, and may ionise in a larger cell. Its form lies over another that a wider search found at its site. Its form is of a sort that in HSE06 is almost never as stable as charge +1, except in Ga-rich films with no In. Its form relaxes to another structure in HSE06.", "r²SCAN": -0.62, "LAK": -0.69, "HSE06": -0.66}, {"member": "cell 2, site 136, In 6 (4 O and 1 H)", "note": "Its form is shallow in r²SCAN, and may ionise in a larger cell. Its form is of a sort that in HSE06 is almost never as stable as charge +1, except in Ga-rich films with no In.", "r²SCAN": -0.33, "LAK": -0.35, "HSE06": -0.4}, {"member": "cell 2, site 81, In 40 (6 O and 1 H)", "note": "Its form is of a sort that in HSE06 is almost never as stable as charge +1, except in Ga-rich films with no In.", "r²SCAN": -0.05, "LAK": -0.03, "HSE06": -0.11}, {"member": "cell 3, site 108, In 10 (5 O and 1 H)", "note": "Its form is shallow in r²SCAN, and may ionise in a larger cell. Its form is of a sort that in HSE06 is almost never as stable as charge +1, except in Ga-rich films with no In.", "r²SCAN": 0.11, "LAK": 0.1, "HSE06": 0.11}, {"member": "cell 4, site 96, In 38 (4 O and 1 H)", "note": "Its form is shallow in r²SCAN, and may ionise in a larger cell. Its form is of a sort that in HSE06 is almost never as stable as charge +1, except in Ga-rich films with no In."}, {"member": "cell 5, site 113, In 50 (4 O and 1 H)", "note": "Its form is shallow in r²SCAN, and may ionise in a larger cell. Its form is of a sort that in HSE06 is almost never as stable as charge +1, except in Ga-rich films with no In.", "r²SCAN": 0.15, "LAK": 0.11, "HSE06": 0.15}, {"member": "cell 5, site 156, In 0 (5 O and 1 H)", "note": "Its form is shallow in r²SCAN, and may ionise in a larger cell. Its form is of a sort that in HSE06 is almost never as stable as charge +1, except in Ga-rich films with no In.", "r²SCAN": -0.31, "LAK": -0.34, "HSE06": -0.36}, {"member": "cell 6, site 100, In 9 (4 O and 1 H)", "note": "Its form is shallow in r²SCAN, and may ionise in a larger cell. Its form is of a sort that in HSE06 is almost never as stable as charge +1, except in Ga-rich films with no In.", "r²SCAN": 0.06, "LAK": 0.05, "HSE06": 0.05}, {"note": "Its form is shallow in r²SCAN, and may ionise in a larger cell. Its form lies over another that a wider search found at its site. Its form is of a sort that in HSE06 is almost never as stable as charge +1, except in Ga-rich films with no In. Its form relaxes to another structure in HSE06.", "r²SCAN": 0.41, "LAK": 0.42, "HSE06": 0.43}, {"note": "Its form is of a sort that in HSE06 is almost never as stable as charge +1, except in Ga-rich films with no In. Its form relaxes to another structure in HSE06.", "r²SCAN": 0.07, "LAK": 0.03, "HSE06": 0.06}, {"member": "cell 7, site 89, In 18 (4 O and 1 H)", "note": "Its form is of a sort that in HSE06 is almost never as stable as charge +1, except in Ga-rich films with no In.", "HSE06": -0.23}]}, {"quantity": "the O 1s shift of the most changed O within 4 Å at charge −1 (with two electrons trapped on metals), with the hole, in eV", "methods_and_checks": ["Plane-wave PAW DFT in VASP 6.6.1, with the potentials In_d, Ga_d_GW, Zn, O and H, at 450 eV, in a periodic amorphous cell of about 72 metal atoms, made self-consistent at the one k-point (¼, ¼, ¼). Each run begins with a rough one in PBEsol, which in a charged cell gives a BRMIX warning, as it starts from neutral atoms. Every run is a single point at a structure that r²SCAN relaxed in our DFT code, in a cell that a learned potential had quenched. A defect's structure is a minimum from a search about one site. It needn't be the lowest there, nor its charge the stable one. The cell has one defect for about 100 O, and a uniform background cancels any charge. Its O are matched to the perfect film's by the least movement, which also names any vacant site, and a distance from the defect is from the nearest of that site and its H. r²SCAN and LAK are meta-GGAs, and HSE06 is a screened hybrid. A shift is a core electron's binding energy, as XPS sees it, less its element's mean in the perfect cell. An initial-state shift has no hole, and is that of the depth of r²SCAN's 1s level, for the metals too. A shift with the hole comes from the cost in total energy of taking an electron from one atom's O 1s, In 3d, Ga 2p or Zn 2p shell and out of the cell, while the valence electrons relax, without spin, and the atoms and the other core electrons are held. That cost less the 1s level's depth is set against its mean over eight O, or two atoms of that metal, drawn at random from the perfect cell, and the difference is added to the initial-state shift. A defect's cell is aligned with the perfect one on the levels of the half of the atoms that lie furthest from the defect. The atoms described are any hydroxyl's O, the nearest metal to any H on metal and, where electrons are trapped, the nearby metal or pair of metals whose spheres gain most s electrons in r²SCAN. Beside an H, those must also match the metals that hold the electrons in our DFT code. If that leaves no O or no metal, the most changed one is added, which is that within 4 Å whose 1s level the defect moves most, up or down. In, Ga and Zn count as bonded to O within 2.65, 2.35 and 2.5 Å, and to H within 2.45, 2.2 and 2.25, and H to O within 1.3. An initial-state shift can have the wrong sign beside a defect: in our first 450 or so defects, r²SCAN's hole added 0.4 to 1.0 eV at a hydroxyl, and took 0.3 to 1.0 eV from a metal with trapped electrons, 0.2 ± 0.1 from a hydride's metal and 0.1 ± 0.2 from an O beside a vacancy. Beside a charged defect that was alone, with no free carriers, the shifts would be roughly 0.2 eV higher for each positive charge and lower for each negative one, which can be 100% of them, and that isn't added. The few drawn atoms leave the zero of the shifts with a hole unsure by about 0.04 eV, or 8% of a shift of 0.5 eV. In five defects' cells, a cutoff of 600 eV or four k-points moved r²SCAN's shifts by at most 0.01 eV, or 2% of their mean size. Between gases, such shifts were within about 5% of those of PySCF with all electrons, though each metal had only two or three gases. No larger cell was tried, and no second code has repeated a film. Against hydroxyls' measured O 1s shifts in eight crystalline hydroxides and oxyhydroxides, r²SCAN's were 14% (0.16 eV) off on average, mostly too small, which passes our bar of 25%. LAK's and HSE06's were 12% off. In amorphous InGaZnO₄, ZnGa₂O₄ and ZnAl₂O₄, seven separations of O 1s from a metal's line, less the same in that metal's own oxide, were 92% (0.23 eV) off in r²SCAN, which misses that bar, though the sources themselves scatter by 0.1 to 0.3 eV. The shifts of metal–metal bonds in GaSe and InSe had the right sign and were 33% too small, but are too few for a test. No shift at a vacancy or a hydride was checked."], "members": [{"member": "cell 1, site 137, O 80 (In3)", "note": "Its form is shallow in r²SCAN, and may ionise in a larger cell. Its form lies over another that a wider search found at its site. Its form is of a sort that in HSE06 is almost never as stable as charge +1, except in Ga-rich films with no In. Its form relaxes to another structure in HSE06.", "r²SCAN": -0.93, "LAK": -0.95, "HSE06": -1.0}, {"member": "cell 2, site 136, O 110 (In3Zn)", "note": "Its form is shallow in r²SCAN, and may ionise in a larger cell. Its form is of a sort that in HSE06 is almost never as stable as charge +1, except in Ga-rich films with no In.", "r²SCAN": -0.37, "LAK": -0.39, "HSE06": -0.43}, {"member": "cell 2, site 81, O 162 (In4)", "note": "Its form is of a sort that in HSE06 is almost never as stable as charge +1, except in Ga-rich films with no In.", "r²SCAN": -0.3, "LAK": -0.32, "HSE06": -0.31}, {"member": "cell 3, site 108, O 72 (In3)", "note": "Its form is shallow in r²SCAN, and may ionise in a larger cell. Its form is of a sort that in HSE06 is almost never as stable as charge +1, except in Ga-rich films with no In.", "r²SCAN": -0.42, "LAK": -0.45, "HSE06": -0.42}, {"member": "cell 4, site 96, O 131 (In4)", "note": "Its form is shallow in r²SCAN, and may ionise in a larger cell. Its form is of a sort that in HSE06 is almost never as stable as charge +1, except in Ga-rich films with no In.", "r²SCAN": 0.04, "LAK": 0.01, "HSE06": 0.01}, {"member": "cell 5, site 113, O 109 (In3Zn)", "note": "Its form is shallow in r²SCAN, and may ionise in a larger cell. Its form is of a sort that in HSE06 is almost never as stable as charge +1, except in Ga-rich films with no In.", "r²SCAN": -0.83, "LAK": -0.9, "HSE06": -0.93}, {"member": "cell 5, site 156, O 78 (In4)", "note": "Its form is shallow in r²SCAN, and may ionise in a larger cell. Its form is of a sort that in HSE06 is almost never as stable as charge +1, except in Ga-rich films with no In.", "r²SCAN": -0.34, "LAK": -0.36, "HSE06": -0.38}, {"member": "cell 6, site 100, O 122 (In4)", "note": "Its form is shallow in r²SCAN, and may ionise in a larger cell. Its form is of a sort that in HSE06 is almost never as stable as charge +1, except in Ga-rich films with no In.", "LAK": -0.2}, {"member": "cell 6, site 133, O 118 (In4)", "note": "Its form is shallow in r²SCAN, and may ionise in a larger cell. Its form lies over another that a wider search found at its site. Its form is of a sort that in HSE06 is almost never as stable as charge +1, except in Ga-rich films with no In. Its form relaxes to another structure in HSE06.", "r²SCAN": 0.11}, {"member": "cell 6, site 158, O 139 (In3)", "note": "Its form is shallow in r²SCAN, and may ionise in a larger cell. Its form is of a sort that in HSE06 is almost never as stable as charge +1, except in Ga-rich films with no In.", "r²SCAN": -0.05, "LAK": -0.05, "HSE06": -0.04}, {"note": "Its form is shallow in r²SCAN, and may ionise in a larger cell. Its form lies over another that a wider search found at its site. Its form is of a sort that in HSE06 is almost never as stable as charge +1, except in Ga-rich films with no In. Its form relaxes to another structure in HSE06.", "r²SCAN": -0.41, "LAK": -0.39, "HSE06": -0.42}, {"note": "Its form is of a sort that in HSE06 is almost never as stable as charge +1, except in Ga-rich films with no In. Its form relaxes to another structure in HSE06."}, {"member": "cell 7, site 89, O 83 (In3)", "note": "Its form is of a sort that in HSE06 is almost never as stable as charge +1, except in Ga-rich films with no In.", "r²SCAN": -0.51, "LAK": -0.52, "HSE06": -0.54}]}, {"quantity": "the O 1s shift of the most changed O within 4 Å at charge +1, with the hole, in eV", "methods_and_checks": ["Plane-wave PAW DFT in VASP 6.6.1, with the potentials In_d, Ga_d_GW, Zn, O and H, at 450 eV, in a periodic amorphous cell of about 72 metal atoms, made self-consistent at the one k-point (¼, ¼, ¼). Each run begins with a rough one in PBEsol, which in a charged cell gives a BRMIX warning, as it starts from neutral atoms. Every run is a single point at a structure that r²SCAN relaxed in our DFT code, in a cell that a learned potential had quenched. A defect's structure is a minimum from a search about one site. It needn't be the lowest there, nor its charge the stable one. The cell has one defect for about 100 O, and a uniform background cancels any charge. Its O are matched to the perfect film's by the least movement, which also names any vacant site, and a distance from the defect is from the nearest of that site and its H. r²SCAN and LAK are meta-GGAs, and HSE06 is a screened hybrid. A shift is a core electron's binding energy, as XPS sees it, less its element's mean in the perfect cell. An initial-state shift has no hole, and is that of the depth of r²SCAN's 1s level, for the metals too. A shift with the hole comes from the cost in total energy of taking an electron from one atom's O 1s, In 3d, Ga 2p or Zn 2p shell and out of the cell, while the valence electrons relax, without spin, and the atoms and the other core electrons are held. That cost less the 1s level's depth is set against its mean over eight O, or two atoms of that metal, drawn at random from the perfect cell, and the difference is added to the initial-state shift. A defect's cell is aligned with the perfect one on the levels of the half of the atoms that lie furthest from the defect. The atoms described are any hydroxyl's O, the nearest metal to any H on metal and, where electrons are trapped, the nearby metal or pair of metals whose spheres gain most s electrons in r²SCAN. Beside an H, those must also match the metals that hold the electrons in our DFT code. If that leaves no O or no metal, the most changed one is added, which is that within 4 Å whose 1s level the defect moves most, up or down. In, Ga and Zn count as bonded to O within 2.65, 2.35 and 2.5 Å, and to H within 2.45, 2.2 and 2.25, and H to O within 1.3. An initial-state shift can have the wrong sign beside a defect: in our first 450 or so defects, r²SCAN's hole added 0.4 to 1.0 eV at a hydroxyl, and took 0.3 to 1.0 eV from a metal with trapped electrons, 0.2 ± 0.1 from a hydride's metal and 0.1 ± 0.2 from an O beside a vacancy. Beside a charged defect that was alone, with no free carriers, the shifts would be roughly 0.2 eV higher for each positive charge and lower for each negative one, which can be 100% of them, and that isn't added. The few drawn atoms leave the zero of the shifts with a hole unsure by about 0.04 eV, or 8% of a shift of 0.5 eV. In five defects' cells, a cutoff of 600 eV or four k-points moved r²SCAN's shifts by at most 0.01 eV, or 2% of their mean size. Between gases, such shifts were within about 5% of those of PySCF with all electrons, though each metal had only two or three gases. No larger cell was tried, and no second code has repeated a film. Against hydroxyls' measured O 1s shifts in eight crystalline hydroxides and oxyhydroxides, r²SCAN's were 14% (0.16 eV) off on average, mostly too small, which passes our bar of 25%. LAK's and HSE06's were 12% off. In amorphous InGaZnO₄, ZnGa₂O₄ and ZnAl₂O₄, seven separations of O 1s from a metal's line, less the same in that metal's own oxide, were 92% (0.23 eV) off in r²SCAN, which misses that bar, though the sources themselves scatter by 0.1 to 0.3 eV. The shifts of metal–metal bonds in GaSe and InSe had the right sign and were 33% too small, but are too few for a test. No shift at a vacancy or a hydride was checked."], "members": [{"member": "cell 1, site 137, O 80 (In4)", "r²SCAN": -0.21, "LAK": -0.21, "HSE06": -0.23}, {"member": "cell 1, site 140, O 121 (In3Zn)", "r²SCAN": 0.71, "LAK": 0.71, "HSE06": 0.73}, {"member": "cell 1, site 151, O 91 (In3Zn)", "r²SCAN": 0.29, "LAK": 0.28, "HSE06": 0.29}, {"member": "cell 2, site 136, O 116 (In3Zn)", "r²SCAN": 0.13, "LAK": 0.14, "HSE06": 0.15}, {"member": "cell 2, site 81, O 157 (In4)", "r²SCAN": 0.1, "HSE06": 0.1}, {"member": "cell 2, site 88, O 82 (In3)", "r²SCAN": 0.52, "LAK": 0.53, "HSE06": 0.55}, {"member": "cell 3, site 108, O 143 (In3Zn)", "LAK": 0.21}, {"member": "cell 3, site 139, O 80 (In2Zn)", "r²SCAN": 0.0, "LAK": 0.03, "HSE06": 0.0}, {"member": "cell 3, site 164, O 90 (In2Zn2)", "r²SCAN": -0.09, "LAK": -0.1, "HSE06": -0.07}, {"member": "cell 4, site 123, O 77 (In4)", "note": "Its form leaves a lasting rearrangement of the film.", "r²SCAN": 0.4, "LAK": 0.41, "HSE06": 0.41}, {"member": "cell 4, site 76, O 141 (In2Zn)", "r²SCAN": 0.07, "LAK": 0.06, "HSE06": 0.05}, {"member": "cell 4, site 96, O 152 (In3Zn)", "r²SCAN": 0.23, "LAK": 0.21, "HSE06": 0.24}, {"member": "cell 5, site 113, O 156 (In4)", "r²SCAN": 0.23, "LAK": 0.23, "HSE06": 0.25}, {"member": "cell 5, site 143, O 87 (In4)", "HSE06": 0.21}, {"member": "cell 5, site 156, O 135 (In3Zn)", "r²SCAN": 0.71, "LAK": 0.68, "HSE06": 0.72}, {"member": "cell 6, site 100, O 122 (In4)", "note": "Its form leaves a lasting rearrangement of the film.", "r²SCAN": -0.21, "LAK": -0.21, "HSE06": -0.22}, {"member": "cell 6, site 133, O 118 (In4)", "note": "Its form leaves a lasting rearrangement of the film.", "r²SCAN": 0.02, "LAK": 0.02, "HSE06": 0.03}, {"member": "cell 6, site 158, O 104 (In4)", "r²SCAN": 0.3, "LAK": 0.33, "HSE06": 0.33}, {"note": "Its form lies over another that a wider search found at its site.", "r²SCAN": -0.3, "LAK": -0.3, "HSE06": -0.3}, {"member": "cell 7, site 123, O 115 (In3Zn)", "r²SCAN": 0.67, "LAK": 0.7, "HSE06": 0.67}, {"member": "cell 7, site 89, O 127 (In3Zn)", "r²SCAN": -0.15, "LAK": -0.14, "HSE06": -0.14}]}, {"quantity": "the Zn 2p shift of the nearest metal to an H on metal at charge +1, with the hole, in eV", "methods_and_checks": ["Plane-wave PAW DFT in VASP 6.6.1, with the potentials In_d, Ga_d_GW, Zn, O and H, at 450 eV, in a periodic amorphous cell of about 72 metal atoms, made self-consistent at the one k-point (¼, ¼, ¼). Each run begins with a rough one in PBEsol, which in a charged cell gives a BRMIX warning, as it starts from neutral atoms. Every run is a single point at a structure that r²SCAN relaxed in our DFT code, in a cell that a learned potential had quenched. A defect's structure is a minimum from a search about one site. It needn't be the lowest there, nor its charge the stable one. The cell has one defect for about 100 O, and a uniform background cancels any charge. Its O are matched to the perfect film's by the least movement, which also names any vacant site, and a distance from the defect is from the nearest of that site and its H. r²SCAN and LAK are meta-GGAs, and HSE06 is a screened hybrid. A shift is a core electron's binding energy, as XPS sees it, less its element's mean in the perfect cell. An initial-state shift has no hole, and is that of the depth of r²SCAN's 1s level, for the metals too. A shift with the hole comes from the cost in total energy of taking an electron from one atom's O 1s, In 3d, Ga 2p or Zn 2p shell and out of the cell, while the valence electrons relax, without spin, and the atoms and the other core electrons are held. That cost less the 1s level's depth is set against its mean over eight O, or two atoms of that metal, drawn at random from the perfect cell, and the difference is added to the initial-state shift. A defect's cell is aligned with the perfect one on the levels of the half of the atoms that lie furthest from the defect. The atoms described are any hydroxyl's O, the nearest metal to any H on metal and, where electrons are trapped, the nearby metal or pair of metals whose spheres gain most s electrons in r²SCAN. Beside an H, those must also match the metals that hold the electrons in our DFT code. If that leaves no O or no metal, the most changed one is added, which is that within 4 Å whose 1s level the defect moves most, up or down. In, Ga and Zn count as bonded to O within 2.65, 2.35 and 2.5 Å, and to H within 2.45, 2.2 and 2.25, and H to O within 1.3. An initial-state shift can have the wrong sign beside a defect: in our first 450 or so defects, r²SCAN's hole added 0.4 to 1.0 eV at a hydroxyl, and took 0.3 to 1.0 eV from a metal with trapped electrons, 0.2 ± 0.1 from a hydride's metal and 0.1 ± 0.2 from an O beside a vacancy. Beside a charged defect that was alone, with no free carriers, the shifts would be roughly 0.2 eV higher for each positive charge and lower for each negative one, which can be 100% of them, and that isn't added. The few drawn atoms leave the zero of the shifts with a hole unsure by about 0.04 eV, or 8% of a shift of 0.5 eV. In five defects' cells, a cutoff of 600 eV or four k-points moved r²SCAN's shifts by at most 0.01 eV, or 2% of their mean size. Between gases, such shifts were within about 5% of those of PySCF with all electrons, though each metal had only two or three gases. No larger cell was tried, and no second code has repeated a film. Against hydroxyls' measured O 1s shifts in eight crystalline hydroxides and oxyhydroxides, r²SCAN's were 14% (0.16 eV) off on average, mostly too small, which passes our bar of 25%. LAK's and HSE06's were 12% off. In amorphous InGaZnO₄, ZnGa₂O₄ and ZnAl₂O₄, seven separations of O 1s from a metal's line, less the same in that metal's own oxide, were 92% (0.23 eV) off in r²SCAN, which misses that bar, though the sources themselves scatter by 0.1 to 0.3 eV. The shifts of metal–metal bonds in GaSe and InSe had the right sign and were 33% too small, but are too few for a test. No shift at a vacancy or a hydride was checked."], "members": [{"member": "cell 1, site 151, Zn 68 (3 O and 1 H)", "r²SCAN": 0.53, "LAK": 0.55, "HSE06": 0.51}, {"member": "cell 2, site 88, Zn 64 (3 O and 1 H)", "r²SCAN": 0.47, "LAK": 0.45, "HSE06": 0.48}, {"member": "cell 3, site 164, Zn 60 (4 O and 1 H)", "r²SCAN": 0.48, "LAK": 0.49, "HSE06": 0.48}, {"member": "cell 5, site 143, Zn 67 (3 O and 1 H)", "r²SCAN": 0.3, "LAK": 0.31, "HSE06": 0.29}, {"member": "cell 6, site 100, Zn 69 (3 O and 1 H)", "note": "Its form leaves a lasting rearrangement of the film.", "r²SCAN": 0.36, "LAK": 0.37, "HSE06": 0.35}, {"member": "cell 6, site 133, Zn 63 (4 O and 1 H)", "note": "Its form leaves a lasting rearrangement of the film.", "r²SCAN": 0.5, "LAK": 0.53, "HSE06": 0.5}, {"member": "cell 6, site 158, Zn 61 (3 O and 1 H)", "r²SCAN": 0.42, "LAK": 0.4, "HSE06": 0.43}], "agreement": {"margin": 0.05, "all methods": {"on_each_member's_sign": {"agree": 7, "disagree": 0}, "on_each_pair's_order": {"agree": 12, "disagree": 0, "too_close_to_tell": 9}}, "LAK against r²SCAN": {"on_each_member's_sign": {"agree": 7, "disagree": 0}, "on_each_pair's_order": {"agree": 14, "disagree": 0, "too_close_to_tell": 7}, "mean_difference": 0.00571, "mean_absolute_difference_as_percent_of_the_mean_size": 3.9, "mean_absolute_difference_in_changes_between_members_as_percent_of_their_mean_size": 22.3}, "HSE06 against r²SCAN": {"on_each_member's_sign": {"agree": 7, "disagree": 0}, "on_each_pair's_order": {"agree": 13, "disagree": 0, "too_close_to_tell": 8}, "mean_difference": -0.00286, "mean_absolute_difference_as_percent_of_the_mean_size": 2.0, "mean_absolute_difference_in_changes_between_members_as_percent_of_their_mean_size": 13.6}}}, {"quantity": "the Zn 2p shift of the nearest metal to an H on metal at charge −1 (with two electrons trapped on metals), with the hole, in eV", "methods_and_checks": ["Plane-wave PAW DFT in VASP 6.6.1, with the potentials In_d, Ga_d_GW, Zn, O and H, at 450 eV, in a periodic amorphous cell of about 72 metal atoms, made self-consistent at the one k-point (¼, ¼, ¼). Each run begins with a rough one in PBEsol, which in a charged cell gives a BRMIX warning, as it starts from neutral atoms. Every run is a single point at a structure that r²SCAN relaxed in our DFT code, in a cell that a learned potential had quenched. A defect's structure is a minimum from a search about one site. It needn't be the lowest there, nor its charge the stable one. The cell has one defect for about 100 O, and a uniform background cancels any charge. Its O are matched to the perfect film's by the least movement, which also names any vacant site, and a distance from the defect is from the nearest of that site and its H. r²SCAN and LAK are meta-GGAs, and HSE06 is a screened hybrid. A shift is a core electron's binding energy, as XPS sees it, less its element's mean in the perfect cell. An initial-state shift has no hole, and is that of the depth of r²SCAN's 1s level, for the metals too. A shift with the hole comes from the cost in total energy of taking an electron from one atom's O 1s, In 3d, Ga 2p or Zn 2p shell and out of the cell, while the valence electrons relax, without spin, and the atoms and the other core electrons are held. That cost less the 1s level's depth is set against its mean over eight O, or two atoms of that metal, drawn at random from the perfect cell, and the difference is added to the initial-state shift. A defect's cell is aligned with the perfect one on the levels of the half of the atoms that lie furthest from the defect. The atoms described are any hydroxyl's O, the nearest metal to any H on metal and, where electrons are trapped, the nearby metal or pair of metals whose spheres gain most s electrons in r²SCAN. Beside an H, those must also match the metals that hold the electrons in our DFT code. If that leaves no O or no metal, the most changed one is added, which is that within 4 Å whose 1s level the defect moves most, up or down. In, Ga and Zn count as bonded to O within 2.65, 2.35 and 2.5 Å, and to H within 2.45, 2.2 and 2.25, and H to O within 1.3. An initial-state shift can have the wrong sign beside a defect: in our first 450 or so defects, r²SCAN's hole added 0.4 to 1.0 eV at a hydroxyl, and took 0.3 to 1.0 eV from a metal with trapped electrons, 0.2 ± 0.1 from a hydride's metal and 0.1 ± 0.2 from an O beside a vacancy. Beside a charged defect that was alone, with no free carriers, the shifts would be roughly 0.2 eV higher for each positive charge and lower for each negative one, which can be 100% of them, and that isn't added. The few drawn atoms leave the zero of the shifts with a hole unsure by about 0.04 eV, or 8% of a shift of 0.5 eV. In five defects' cells, a cutoff of 600 eV or four k-points moved r²SCAN's shifts by at most 0.01 eV, or 2% of their mean size. Between gases, such shifts were within about 5% of those of PySCF with all electrons, though each metal had only two or three gases. No larger cell was tried, and no second code has repeated a film. Against hydroxyls' measured O 1s shifts in eight crystalline hydroxides and oxyhydroxides, r²SCAN's were 14% (0.16 eV) off on average, mostly too small, which passes our bar of 25%. LAK's and HSE06's were 12% off. In amorphous InGaZnO₄, ZnGa₂O₄ and ZnAl₂O₄, seven separations of O 1s from a metal's line, less the same in that metal's own oxide, were 92% (0.23 eV) off in r²SCAN, which misses that bar, though the sources themselves scatter by 0.1 to 0.3 eV. The shifts of metal–metal bonds in GaSe and InSe had the right sign and were 33% too small, but are too few for a test. No shift at a vacancy or a hydride was checked."], "members": [{"member": "cell 6, site 133, Zn 63 (4 O and 1 H)", "note": "Its form is shallow in r²SCAN, and may ionise in a larger cell. Its form lies over another that a wider search found at its site. Its form is of a sort that in HSE06 is almost never as stable as charge +1, except in Ga-rich films with no In. Its form relaxes to another structure in HSE06.", "r²SCAN": 0.51, "LAK": 0.54, "HSE06": 0.51}, {"member": "cell 6, site 158, Zn 62 (2 O and 1 H)", "note": "Its form is shallow in r²SCAN, and may ionise in a larger cell. Its form is of a sort that in HSE06 is almost never as stable as charge +1, except in Ga-rich films with no In.", "r²SCAN": 0.08, "LAK": -0.02, "HSE06": 0.06}], "agreement": {"margin": 0.05, "all methods": {"on_each_member's_sign": {"agree": 1, "disagree": 0, "too_close_to_tell": 1}, "on_each_pair's_order": {"agree": 1, "disagree": 0}}, "LAK against r²SCAN": {"on_each_member's_sign": {"agree": 1, "disagree": 0, "too_close_to_tell": 1}, "on_each_pair's_order": {"agree": 1, "disagree": 0}, "mean_difference": -0.035, "mean_absolute_difference_in_changes_between_members_as_percent_of_their_mean_size": 30.2}, "HSE06 against r²SCAN": {"on_each_member's_sign": {"agree": 2, "disagree": 0}, "on_each_pair's_order": {"agree": 1, "disagree": 0}, "mean_difference": -0.01, "mean_absolute_difference_as_percent_of_the_mean_size": 3.4, "mean_absolute_difference_in_changes_between_members_as_percent_of_their_mean_size": 4.7}}}]}